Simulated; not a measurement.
{"formula": "Mn3Pd5", "space_group": "Cmmm", "property": "dilute substitutional solute", "of": {"solute": "Sr"}, "method": {"name": "r²SCAN supercell, relaxed in a fixed cell and corrected for its strain", "program": "dft", "known_error": "In pure non-magnetic metals, plain r²SCAN missed 22 measured heats of solution by 0.13 eV on average and up to 0.5, 32 changes of volume by 0.6 Å³ and up to 3.8, with transition metals' the worst, and 18 bindings with a vacancy by 0.07 eV and up to 0.2, and all three heats at saturation were 0.3 to 0.7 eV too high; no compound was checked; no magnet was checked in this functional."}, "notes": ["An element's sites are numbered in the order in which the structure lists them.", "The remaining notes are on the crystal's structure and ground state.", "r²SCAN can give a metal moments that are too large, or that the real one lacks, and can choose the wrong order.", "r²SCAN's large moments on Mn made several metals' volumes over 5% too large in our tests."], "values": {"replaces": "Mn", "site": ["Mn", "4j", 0, 0.2669, 0.5], "heat_of_solution_from_its_element_eV": 0.23, "chemical_potential_of_the_replaced_atom_for_that_heat_from_its_element_eV": -0.88, "heat_of_solution_at_saturation_eV": 1.73, "change_of_volume_Å3_per_solute_atom": 15.5}, "structure": {"cell": {"a": 7.447, "b": 7.966, "c": 4.001}, "sites": [["Mn", "2a", 0, 0, 0], ["Mn", "4j", 0, 0.2669, 0.5], ["Pd", "2b", 0.5, 0, 0], ["Pd", "4e", 0.25, 0.25, 0], ["Pd", "4h", 0.2323, 0, 0.5]], "relaxed_in": "r²SCAN", "starting_structure": "a calculated one from the Materials Project"}, "ground_state": {"method": "r²SCAN", "program": "dft", "energy_above_hull_meV_per_atom": 2, "magnetic_order": "ferrimagnetic"}, "notes_on_the_results": {"notes": ["One atom of Sr took the place of one of Mn or Pd in a ferrimagnetic supercell of 64 atoms that repeats every 10.9 Å, and the atoms were relaxed in the fixed cell. Each of five unlike sites was calculated.", "Its heat of solution on Mn2 is 0.23 eV, counted from fcc Sr (space group Fm-3m, ferromagnetic in r²SCAN, unlike the real metal; the moments lower that metal by about 8 meV per Sr atom). That is for the growth of the host that favours the solute most, with a chemical potential, counted from the element at 0 K, of −0.88 eV for Mn, in equilibrium with solid MnPd₂ from the Materials Project and solid Mn₇Pd₉ from the Materials Project. The heat would be 0.69 eV on Mn1, 1.09 eV on Pd1, 1.86 eV on Pd3 and 1.90 eV on Pd2, in the growth that favours each. At saturation the heat on Mn2 is 1.73 eV, with chemical potentials, counted from the elements at 0 K, of −1.50 eV for Sr and −0.88 eV for Mn, in equilibrium with solid MnPd₂ from the Materials Project and solid SrPd₂ from the Materials Project. The higher the heat at saturation, the less dissolves.", "With the Sr on Mn2, relaxing moves the nearest atoms: 10 Pd by 0.11 Å outwards on average; 2 Mn by 0.12 Å outwards. The Sr ends 0.05 Å off the site, and as nearest neighbours has 10 Pd at 2.81 to 2.87 Å and 2 Mn at 3.08 Å. By the cell's stress and the host's bulk modulus, each atom of Sr would swell the crystal by 15.5 Å³, or 104% of a mean atom's volume. For the fixed cell's strain, 0.08 eV has been taken off its energy there. For a large misfit, larger cells changed the heats by up to 0.2 eV in our three tests, and may change them by more. The Sr has next to no moment. It changes the crystal's net moment by −4.69 μB.", "On Mn1 the Sr would change the volume by +16.2 Å³, and has 8 Pd at 2.76 to 2.84 Å and 4 Mn at 3.04 Å. On Pd1 it would change the volume by +15.1 Å³, and has 8 Pd at 2.78 to 2.87 Å and 4 Mn at 2.97 Å. On Pd3 it would change the volume by +16.5 Å³, and has 6 Pd at 2.81 to 2.87 Å and 6 Mn at 2.90 to 2.95 Å. On Pd2 it would change the volume by +16.7 Å³, and has 6 Pd at 2.77 to 2.87 Å and 6 Mn at 2.93 Å.", "No site between the atoms was calculated. Each cell was relaxed again after the Sr had been pushed 0.3 Å off its place, so that no symmetry could hold it. That gained no more than 0.02 eV. A lower form may still have been missed. Zero-point motion and the entropy of vibrations are left out."]}, "run_times": {"this_property": ["Choice of a supercell: 3 s on 16 vCPUs (AMD EPYC).", "r²SCAN single point (8 atoms, 1,152 k-points, spin-polarised): 25 s on 16 vCPUs (AMD EPYC).", "r²SCAN single point, 7 runs (spin-polarised): from 17 s (8 atoms, 1,152 k-points) to 5.0 min (64 atoms, 144 k-points) on 16 vCPUs (AMD EPYC), summing to 21 min.", "r²SCAN relaxation in a fixed cell, 15 runs (64 atoms, 16 k-points, spin-polarised): from 63 s to 3.1 min (both of those: 5 steps) on 16 vCPUs, summing to 27 min.", "Together these used 13 vCPU-hours.", "Its runs, timed or not, include those on the perfect crystal, but not any shared ones behind its elements' energies and its competing phases."]}}